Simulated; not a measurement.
{"formula": "Zr5In4Ga", "space_group": "P4/mmm", "property": "plasma frequency and Fermi velocity", "method": {"name": "r²SCAN", "program": "The DFT code and BoltzTraP2 26.3.1", "known_error": "In our tests on 28 metals, its plasma frequencies missed the measured ones by 13% in the median and were mostly too high, most of all in the magnets Fe and FeSn, at 1.7 and 2.6 times the measured."}, "notes": ["BoltzTraP2 interpolated the bands from 648 irreducible k-points. The sums over the Fermi surface are at 300 K, without spin–orbit coupling. The plasma frequency is Drude's, unscreened. All electrons are taken to have one mean free path λ, which isn't calculated. Correlations that make electrons heavier are left out."], "structure": {"cell": {"a": 3.125, "c": 21.821}, "sites": [["Zr", "1a", 0, 0, 0], ["Zr", "2g", 0, 0, 0.2038], ["Zr", "2g", 0, 0, 0.4123], ["In", "2h", 0.5, 0.5, 0.1023], ["In", "2h", 0.5, 0.5, 0.3071], ["Ga", "1d", 0.5, 0.5, 0.5]], "relaxed_in": "r²SCAN", "starting_structure": "a calculated one from the Alexandria database"}, "values": {"plasma_frequency_eV": 4.47, "rms_fermi_velocity_1e5_m_per_s": 5.59, "resistivity_times_mean_free_path_1e-16_ohm_m2": 14.3, "lowest_plasma_frequency_eV": 2.42, "highest_plasma_frequency_eV": 5.2, "resistivity_times_mean_free_path_along_best_axis_1e-16_ohm_m2": 10.4, "resistivity_times_mean_free_path_along_worst_axis_1e-16_ohm_m2": 54.6}, "ground_state": {"method": "r²SCAN", "program": "dft", "energy_above_hull_meV_per_atom": 27, "magnetic_order": "none"}, "notes_on_the_results": {"notes": ["The plasma frequency is 5.20 eV in the ab plane and 2.42 along c, with a root mean square of 4.47. On their own k-mesh, these sums have 0.52 states per eV and atom at the Fermi level.", "The resistivity times λ is 10.4 × 10⁻¹⁶ Ω m² in the ab plane and 54.6 along c, with a harmonic mean of 14.3."]}, "run_times": {"this_property": ["r²SCAN single point with band energies (10 atoms, 200 k-points, bands at 63 k-points): 22 s on 4 vCPUs (AMD EPYC).", "r²SCAN single point with band energies, 6 runs (10 atoms, 200 k-points): from 10 s (bands at 108 k-points) to 23 s (bands at 648 k-points) on 16 vCPUs (AMD EPYC), summing to 93 s.", "BoltzTraP2, band interpolation and Boltzmann transport, 4 runs (10 atoms, 8 bands): from 6 s (63 irreducible k-points) to 13 s (648 irreducible k-points) on 4 vCPUs (AMD EPYC), summing to 35 s.", "Together these used 29 vCPU-minutes."]}}